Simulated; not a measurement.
{"material": "amorphous Hf₆₃Y₂₇Si₁₀ oxide", "nominal_atomic_percent": {"Hf": 21.99, "O": 65.1, "Si": 3.49, "Y": 9.42}, "how_its_cells_were_made": "The learned potential PET-MAD-S 1.6 cooled 6 melts of about 100 atoms (starting temperature 4200 to 4500 K) at 93 to 98 K/ps, with its pressure corrected to DFT's, to 45% of their starting temperature, and then to 300 K in a few ps. VASP, in r²SCAN+rVV10 without spin, then relaxed each glass's atoms and volume at 0 K. Springs kept the hot anions from pairing. So fast a quench leaves more disorder than a real glass has, and the composition may really crystallise or unmix.", "cell": "Number 5 of 6. One cell's values scatter about the glass's.", "atoms_in_the_cell": {"Hf": 22, "O": 65, "Si": 3, "Y": 10}, "structure": {"method": "A learned potential's quench, last relaxed in r²SCAN+rVV10 by our DFT code.", "cubic_cell_side_angstrom": 10.829, "positions_angstrom": {"Hf": [[5.34, 0.82, 3.12], [6.58, 5.58, 2.15], [8.19, 2.38, 3.71], [10.15, 1.87, 8.9], [5.43, 0.33, 8.81], [8.95, 7.74, 0.32], [3.8, 5.81, 0.35], [7.4, 5.28, 5.29], [4.33, 2.09, 5.93], [1.64, 7.68, 1.77], [5.54, 8.67, 1.29], [7.14, 8.24, 7.35], [2.31, 4.84, 5.98], [0.26, 10.13, 10.56], [3.26, 3.5, 3.06], [2.51, 2.7, 8.99], [7.66, 0.48, 6.23], [7.37, 3.3, 7.83], [10.45, 10.58, 2.83], [3.86, 8.46, 9.33], [7.84, 0.21, 0.87], [0.34, 1.96, 5.19]], "O": [[6.65, 1.07, 10.29], [7.32, 9.02, 0.28], [1.21, 1.0, 9.42], [1.06, 0.62, 3.94], [5.86, 5.27, 4.05], [9.21, 8.37, 6.71], [9.32, 0.95, 5.08], [6.78, 1.15, 4.56], [1.87, 5.88, 0.84], [1.35, 9.74, 1.78], [4.23, 10.09, 2.27], [5.98, 1.6, 7.16], [3.04, 1.56, 7.38], [0.68, 1.18, 1.1], [10.11, 3.17, 4.09], [5.71, 6.62, 0.49], [4.78, 2.69, 4.05], [10.59, 9.67, 8.58], [7.36, 4.36, 0.56], [0.59, 5.48, 5.25], [9.78, 9.18, 3.98], [3.57, 7.92, 0.7], [5.88, 7.53, 2.92], [3.19, 6.53, 9.31], [9.8, 3.46, 1.13], [3.93, 1.84, 1.8], [7.13, 9.51, 5.63], [0.36, 1.64, 7.15], [3.99, 1.5, 9.87], [6.74, 1.9, 2.0], [2.26, 2.88, 5.01], [7.99, 4.36, 3.23], [8.27, 6.81, 1.96], [5.92, 3.65, 9.03], [9.56, 9.64, 1.15], [4.02, 9.89, 7.93], [8.89, 6.45, 4.68], [7.73, 3.3, 5.74], [2.83, 7.89, 3.41], [3.12, 5.18, 4.05], [3.41, 6.43, 6.48], [0.79, 3.31, 10.24], [8.92, 3.54, 9.36], [8.57, 1.59, 7.75], [9.62, 5.72, 10.63], [2.16, 9.54, 9.82], [3.59, 4.11, 10.06], [1.72, 4.28, 7.93], [0.18, 7.98, 0.01], [0.26, 7.09, 2.98], [8.65, 7.83, 9.06], [6.99, 10.13, 8.02], [1.51, 9.29, 5.84], [4.27, 3.95, 6.62], [7.18, 5.26, 7.36], [5.56, 7.62, 8.45], [4.66, 4.53, 1.75], [9.05, 1.05, 2.37], [1.4, 3.5, 2.13], [4.88, 9.84, 10.42], [6.75, 10.1, 2.45], [9.45, 0.64, 10.26], [0.28, 7.11, 7.95], [4.21, 0.29, 4.85], [6.43, 7.13, 5.75]], "Si": [[9.97, 8.22, 8.14], [8.87, 4.3, 0.01], [0.5, 2.8, 0.98]], "Y": [[4.89, 5.49, 8.04], [7.75, 8.34, 3.94], [1.84, 10.48, 7.64], [10.16, 5.17, 3.24], [5.48, 2.85, 0.24], [2.64, 9.92, 4.08], [4.43, 6.85, 4.58], [0.08, 7.64, 5.29], [0.95, 5.78, 9.54], [3.09, 0.17, 0.64]]}}, "density": {"method": "The volume that VASP's r²SCAN+rVV10 gave after the learned potential's quench.", "known_error": "It was 4% from the measured density (root mean square) in 45 oxide glasses and dense films.", "g_per_cm3": 7.77}, "thermal_conductivity": {"method": "Calculated by the harmonic theory of Allen and Feldman, in r²SCAN+rVV10 without spin, by our plane-wave PAW DFT code. That relaxed the cell's atoms again at its volume, to 0.003 eV/Å, and found its force constants by perturbation theory, at 500 eV and Γ. They were interpolated to 4×4×4 wavevectors, with the long-ranged forces of the Born charges. A mode's diffusivity sums its couplings to the others by the heat flux, and we gave that sum's delta function a Gaussian's standard deviation of 1.1 meV, which is four spacings of the lower half of the modes. The modes have Bose–Einstein statistics, and the structure is frozen at every temperature. Anharmonicity, the long free paths of sound waves, any electrons' heat and a film's interfaces are left out.", "known_error": "It usually reads low, and it failed its check on films. For about 55 bulk oxide glasses at room temperature, it gave a median 0.8 of the measured value, and 0.65 to 1.1 for eight in ten. About a quarter of those were measured as diffusivities, which we multiplied by our own heat capacities. For 19 oxide and nitride films the median was 0.8 too, but that range was 0.5 to 1.6, and it predicted the changes between one laboratory's films no better than assuming none. In–Zn and In–Ga–Zn oxides read 0.45 to 0.75, and no oxide of Hf or Zr could be checked. Other temperatures are nearly unchecked, and the cold values can be much lower still, as Si₃N₄'s was at 100 K.", "at_300_k_w_per_m_k": 0.812, "along_x_y_and_z_at_300_k_w_per_m_k": [0.798, 0.855, 0.784], "by_temperature_w_per_m_k": {"100 K": 0.406, "150 K": 0.561, "200 K": 0.675, "250 K": 0.755, "300 K": 0.812, "400 K": 0.883, "500 K": 0.921, "600 K": 0.945}}, "dielectric_response": {"method": "Perturbation theory in r²SCAN+rVV10 by our DFT code, on a shifted 2×2×2 mesh, with the ions' part from the harmonic modes at Γ. One soft mode can dominate that part in a cell.", "known_error": "These weren't themselves checked against measurements. In 356 oxide cells both constants were a median 2% above those of a method in VASP, whose static constant erred by about 25% against measured oxides. That one was 1.6 to 1.8 times too high for five of nine films with much La or Zr, and only 0.4 to 0.6 of the four highest measured constants, those of Nb₂O₅, SrTa₂O₆, LaLuO₃ and a bismuth borate.", "electronic_dielectric_constant": 4.08, "static_dielectric_constant": 16.6, "mean_born_charges_e": {"Hf": 4.83, "O": -2.39, "Si": 3.47, "Y": 3.89}}, "run_times": ["r²SCAN+rVV10 relaxation, perturbation theory with a field and Allen–Feldman sums in our DFT code (100 atoms): 732 s on 16 vCPUs (AMD EPYC)."]}